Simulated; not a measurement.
{"formula": "LiSr2ReN4", "space_group": "P2_1/m", "property": "phonon spectrum", "method": {"name": "harmonic phonons by finite displacements in r²SCAN", "program": "The DFT code for the forces and phonopy 4.13 for the interpolation, with our own scripts for the force constants and sums", "known_error": "In our tests of r²SCAN on insulators without moments, the highest optical frequency at Γ, without any longitudinal shift, was typically 1.3% from the measured one (91 crystals) and the entropy at 298 K 1.2% (62), with nine in ten within about 6 and 4%, but one soft polar mode was 30% too low."}, "notes": ["The force constants are from frozen waves at 8 distinct wavevectors, on a superlattice that is at least 11 Å across.", "The LO–TO splitting is from Born charges and ε∞ found by perturbation theory with r²SCAN.", "The optical frequencies at Γ are without the shift of the longitudinal modes.", "The sums over the modes are given whether or not the crystal survives to each temperature, and leave out anharmonicity and thermal expansion.", "An instability between the calculated wavevectors could be missed, as could a weak one to a uniform strain.", "The Debye temperature is that of a Debye spectrum with the same mean frequency, and can lie far from the usual one, which rests on the sound waves.", "The dispersion's lines are in the reciprocal axes of the conventional cell, and run from Γ up to the wave that doubles the primitive cell. A point with * is interpolated, which is least sure for the lowest branches, and can make a real mode imaginary. At ζ = 0 the longitudinal modes have their shift for that direction.", "Wavevectors q are in the reciprocal axes of the conventional cell.", "The values leave out spin–orbit coupling.", "The remaining notes are on the crystal's structure and ground state.", "The gap in r²SCAN is typically 20 to 30% too narrow, by our tests."], "values": {"has_imaginary_modes": false, "highest_frequency_cm-1": 982, "optical_frequencies_at_gamma_cm-1": [72, 86, 91, 101, 106, 109, 112, 112, 135, 139, 148, 175, 188, 195, 196, 199, 222, 227, 231, 246, 262, 266, 294, 346, 370, 372, 388, 407, 409, 410, 434, 449, 451, 455, 461, 470, 484, 758, 770, 818, 828, 833, 833, 971, 973], "highest_longitudinal_frequency_at_gamma_cm-1": 980, "frequencies_at_zone_boundary_cm-1": {"q = (1/2, 0, 0)": [38, 63, 74, 79, 82, 88, 109, 113, 124, 124, 125, 136, 146, 151, 167, 176, 193, 203, 206, 214, 225, 234, 237, 249, 264, 294, 339, 367, 395, 397, 406, 417, 417, 436, 439, 448, 460, 462, 462, 500, 765, 768, 828, 832, 854, 865, 969, 980], "q = (1/2, 0, 1/2)": [44, 59, 68, 90, 93, 96, 112, 116, 117, 127, 129, 136, 154, 158, 160, 161, 181, 189, 195, 214, 226, 236, 249, 255, 278, 313, 356, 373, 382, 398, 402, 403, 427, 431, 439, 454, 459, 464, 478, 480, 770, 804, 828, 832, 834, 840, 974, 974], "q = (0, 0, 1/2)": [52, 63, 64, 66, 89, 94, 99, 101, 114, 114, 127, 128, 150, 157, 173, 186, 195, 195, 195, 213, 239, 241, 244, 271, 290, 313, 343, 367, 389, 392, 393, 411, 421, 425, 448, 456, 461, 465, 473, 482, 792, 792, 810, 827, 833, 871, 970, 974], "q = (0, 1/2, 0)": [64, 64, 69, 69, 96, 96, 108, 108, 117, 117, 140, 140, 142, 142, 183, 183, 194, 194, 214, 214, 246, 246, 262, 262, 284, 284, 363, 363, 384, 384, 407, 407, 427, 427, 439, 439, 458, 458, 485, 485, 761, 761, 803, 803, 900, 900, 966, 966], "q = (1/2, 1/2, 0)": [69, 69, 95, 95, 101, 101, 115, 115, 126, 126, 137, 137, 151, 151, 179, 179, 187, 187, 212, 212, 247, 247, 261, 261, 280, 280, 368, 368, 382, 382, 412, 412, 417, 417, 438, 438, 460, 460, 469, 469, 764, 764, 825, 825, 886, 886, 966, 966], "q = (0, 1/2, 1/2)": [70, 70, 79, 79, 107, 107, 115, 115, 122, 122, 142, 142, 148, 148, 159, 159, 194, 194, 215, 215, 250, 250, 262, 262, 300, 300, 367, 367, 401, 401, 407, 407, 413, 413, 423, 423, 460, 460, 488, 488, 774, 774, 802, 802, 894, 894, 966, 966], "q = (1/2, 1/2, 1/2)": [76, 76, 103, 103, 112, 112, 123, 123, 127, 127, 139, 139, 141, 141, 160, 160, 178, 178, 217, 217, 252, 252, 264, 264, 294, 294, 368, 368, 386, 386, 410, 410, 421, 421, 422, 422, 460, 460, 474, 474, 792, 792, 802, 802, 885, 885, 966, 966]}, "dispersion_cm-1": {"(ζ, 0, 0)": {"ζ = 0": [0, 0, 0, 72, 86, 91, 101, 106, 109, 112, 121, 135, 139, 148, 175, 190, 195, 199, 222, 224, 227, 232, 246, 262, 266, 294, 346, 370, 372, 391, 407, 410, 428, 434, 451, 455, 456, 461, 470, 503, 763, 770, 818, 828, 833, 889, 971, 980], "ζ = 1/4*": [28, 39, 72, 74, 84, 88, 98, 108, 114, 115, 129, 132, 140, 150, 174, 188, 191, 202, 215, 222, 223, 233, 239, 257, 265, 294, 341, 366, 388, 393, 408, 410, 424, 435, 446, 451, 456, 462, 467, 501, 763, 769, 828, 830, 833, 883, 968, 982], "ζ = 1/2": [38, 63, 74, 79, 82, 88, 109, 113, 124, 124, 125, 136, 146, 151, 167, 176, 193, 203, 206, 214, 225, 234, 237, 249, 264, 294, 339, 367, 395, 397, 406, 417, 417, 436, 439, 448, 460, 462, 462, 500, 765, 768, 828, 832, 854, 865, 969, 980]}, "(0, ζ, 0)": {"ζ = 0": [0, 0, 0, 73, 86, 91, 101, 106, 112, 112, 135, 139, 143, 148, 175, 188, 195, 196, 214, 223, 227, 231, 246, 262, 266, 294, 362, 370, 376, 388, 407, 409, 410, 434, 449, 451, 461, 470, 478, 484, 758, 770, 818, 833, 833, 904, 971, 972], "ζ = 1/4*": [32, 39, 68, 71, 90, 96, 101, 105, 116, 118, 132, 135, 146, 157, 173, 187, 193, 195, 213, 222, 233, 235, 256, 259, 271, 291, 363, 367, 376, 391, 400, 416, 424, 425, 445, 447, 457, 463, 483, 485, 758, 767, 810, 811, 869, 907, 968, 970], "ζ = 1/2": [64, 64, 69, 69, 96, 96, 108, 108, 117, 117, 140, 140, 142, 142, 183, 183, 194, 194, 214, 214, 246, 246, 262, 262, 284, 284, 363, 363, 384, 384, 407, 407, 427, 427, 439, 439, 458, 458, 485, 485, 761, 761, 803, 803, 900, 900, 966, 966]}, "(0, 0, ζ)": {"ζ = 0": [0, 0, 0, 72, 86, 91, 101, 106, 109, 112, 113, 135, 139, 172, 175, 189, 195, 197, 199, 222, 227, 243, 246, 262, 266, 320, 346, 370, 372, 391, 407, 410, 433, 434, 451, 455, 457, 461, 470, 486, 770, 800, 818, 828, 833, 872, 971, 973], "ζ = 1/4*": [32, 33, 56, 70, 88, 91, 92, 107, 112, 113, 124, 132, 140, 168, 178, 185, 194, 196, 197, 215, 238, 240, 244, 267, 278, 317, 344, 368, 380, 391, 405, 408, 425, 434, 444, 457, 457, 468, 470, 484, 777, 799, 814, 828, 833, 871, 971, 973], "ζ = 1/2": [52, 63, 64, 66, 89, 94, 99, 101, 114, 114, 127, 128, 150, 157, 173, 186, 195, 195, 195, 213, 239, 241, 244, 271, 290, 313, 343, 367, 389, 392, 393, 411, 421, 425, 448, 456, 461, 465, 473, 482, 792, 792, 810, 827, 833, 871, 970, 974]}}, "density_of_states": {"bin_width_cm-1": 50, "percent_of_modes": [1, 10, 16, 10, 9, 7, 2, 8, 12, 9, 0, 0, 0, 0, 0, 4, 5, 3, 0, 4]}, "mean_frequency_cm-1": 354, "mean_frequency_by_element_cm-1": {"Li": 392, "Sr": 135, "Re": 209, "N": 491}, "debye_temperature_of_the_mean_frequency_K": 680, "widest_gap_cm-1": 254, "branch_groups": [{"branches": 26, "range_cm-1": [0, 325], "kinetic_energy_percent": {"Sr": 46, "N": 28, "Re": 19}}, {"branches": 14, "range_cm-1": [339, 504], "kinetic_energy_percent": {"N": 67, "Li": 28}}, {"branches": 6, "range_cm-1": [758, 907], "kinetic_energy_percent": {"N": 91}}, {"branches": 2, "range_cm-1": [965, 982], "kinetic_energy_percent": {"N": 99}}], "zero_point_energy_meV_per_atom": 65.9, "vibrational_free_energy_meV_per_atom": {"50 K": 66, "100 K": 63, "200 K": 52, "298 K": 33, "600 K": -62, "1000 K": -243}, "vibrational_entropy_J_per_K_mol_atoms": {"50 K": 1.9, "100 K": 6.5, "200 K": 15.2, "298 K": 22.2, "600 K": 37.1, "1000 K": 49.2}, "isochoric_heat_capacity_J_per_K_mol_atoms": {"50 K": 4.1, "100 K": 9.4, "200 K": 15.8, "298 K": 19.1, "600 K": 22.9, "1000 K": 24.2}, "isochoric_specific_heat_at_298_K_J_per_g_K": 0.36, "mean_on_site_force_constant_N_per_m": {"Li": 68, "Sr": 110, "Re": 958, "N": 258}, "rms_displacement_along_one_axis_at_298_K_Å": {"Li": 0.115, "Sr": 0.088, "Re": 0.064, "N": 0.093}, "rms_displacement_along_one_axis_at_0_K_Å": {"Li": 0.084, "Sr": 0.041, "Re": 0.028, "N": 0.06}, "rms_displacement_by_axis_at_298_K_Å": {"Li": {"a": 0.108, "b": 0.095, "c": 0.145}, "Sr": {"a": 0.08, "b": 0.104, "c": 0.076}, "Re": {"a": 0.061, "b": 0.063, "c": 0.067}, "N": {"a": 0.088, "b": 0.1, "c": 0.09}}}, "structure": {"cell": {"a": 6.167, "b": 5.852, "c": 6.888, "beta": 106.51}, "sites": [["Li", "2e", 0.1904, 0.25, 0.3106], ["Sr", "2e", 0.7175, 0.25, 0.4311], ["Sr", "2e", 0.7614, 0.25, 0.9432], ["Re", "2e", 0.2168, 0.25, 0.798], ["N", "2e", 0.3817, 0.25, 0.0625], ["N", "2e", 0.3994, 0.25, 0.6283], ["N", "4f", 0.0302, 0.0054, 0.7482]], "relaxed_in": "r²SCAN", "starting_structure": "a calculated one from the Materials Project"}, "ground_state": {"method": "r²SCAN", "program": "dft", "energy_above_hull_meV_per_atom": 0, "magnetic_order": "none"}, "notes_on_the_results": {"notes": ["The zone's boundary is listed only where a wave doubles the cell. The softest mode there has 63% of its kinetic energy on Sr, 25% on Re and 10% on N, and moves the atoms mostly along b. Sr moves furthest."]}, "run_times": {"this_property": ["r²SCAN single point (16 atoms, 128 k-points): 36 s on 4 vCPUs (Intel Xeon).", "r²SCAN single point, 128 runs: from 9 s (16 atoms, 128 k-points) to 65 s (32 atoms, 64 k-points) on 16 vCPUs, summing to 67 min.", "r²SCAN DFPT permittivity and Born charges with their ground state (16 atoms, 60 k-points, further k-points of its own for the field's response): 46 s on 4 vCPUs (Intel Xeon 6975P-C).", "phonopy, phonon spectrum and thermal properties from given force constants (16 atoms): 5 s on 4 vCPUs (AMD EPYC).", "phonopy, phonon density of states from given force constants (16 atoms): 3 s on 4 vCPUs (AMD EPYC).", "phonopy, phonon dispersion from given force constants (16 atoms): 2 s on 4 vCPUs (AMD EPYC).", "Together these used 18 vCPU-hours."]}}